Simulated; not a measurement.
{"property": "core-level binding energies and their shifts (XPS)", "surface": "Si(100)-(2×1), with one H on each dimer atom", "species": "SO2 (sulfur dioxide), after a reaction on the surface. 1 of its O is bonded to 1 Si of the surface; its S is bonded to 1 Si of the surface. It has gone into one of the slab's bonds. Within the slab 1 Si–Si bond opened.", "structure_from": "r²SCAN+rVV10 in our DFT code relaxed it, after a search with a learned potential. That search was for the whole adsorbate and met this product on the way, so other products may lie lower, and the barrier to it wasn't calculated. In that functional it lies at -0.89 eV from the clean slab and the free adsorbate.", "series": ["Core levels of the products of the adsorption of SO2 on the metals, nitrides and oxides that meet in selective deposition, changing the surface", "Core levels of the products of the adsorption of SO2 on Si(100), changing how the surface is ended"], "slab": "The slab was cut from the bulk crystal, with 7 atomic layers and an H-capped back. The lowest 2 layers and their H are held. Here its cell has 56 Si, 24 H, 2 O and S in all, on 1.18 nm², which makes 0.85 of the added species per nm². This is the flat monohydride, whereas a wafer that was last cleaned in HF is rougher and richer in H.", "definition": "A binding energy is the energy that takes one electron out of that atom's core shell, with the other electrons relaxed and the nuclei held, as in the main line of an X-ray photoelectron spectrum (XPS). It counts from the clean face's vacuum level, with the substrate's own lines held where they are on the clean face, as spectra are aligned in practice. A measured spectrum counts from the sample's Fermi level, and so lies several eV lower, so it's the distances between the lines here, the substrate's included, that compare with one. A shift is this line less the other, so that a positive one is a higher binding energy. Its initial-state part is the change in the depth of the shell's Kohn–Sham level without a hole, and its final-state part is the rest, which is negative where the hole is better screened. Satellites, multiplets and vibrations are left out.", "method": "Plane-wave PAW DFT in VASP 6.6.1, in r²SCAN, HSE06 and PBEsol, all on that one structure, with a cutoff of 450 eV, real-space projectors, Gaussian smearing of 0.05 eV, a shifted 2×2 mesh, and the Coulomb kernel cut off across the vacuum. The PAW files are Si_GW, H, O and S_GW. Each energy is the difference of two self-consistent total energies, with and without the hole (ΔSCF). The hole is spherical and has no spin, and the rest of the core is frozen. The runs have no spin. The electron leaves the slab. Our own classical correction turns the thin slab, with a hole in every cell, into a thick solid with one hole. It treats the hole as a charge in a layered dielectric (after Komsa and Pasquarello, Phys. Rev. Lett. 110, 095505, 2013), whose permittivity is the slab's own answer to a field in r²SCAN. With a hole the bands' fillings are held, with few or no empty bands, so VASP's warnings of too few bands and of their order are expected. The energy is minimised until a step gains under 3 meV, or for at most 16 steps (twice, if those still gain over 30), in PBEsol from the ground state's orbitals, and then in each other functional from the last one's. That aims at the state which grows out of the ground state, though where the hole pulls an empty level down, electrons can drift into it. HSE06 took one point of that mesh, plus r²SCAN's change from there to the whole mesh. Charges are Bader's, from critic2, and count the hole's own. They're only a rough guide to a shift, since a hole makes its atom's basin swell, and the border between two atoms of one element moves easily. So a species' gain of Bader electrons overstates what the hole draws from the slab, most of all where its atom is bonded to the surface. A bond here is a distance within about 0.4 Å of the sum of two covalent radii.", "scale": "The calculation gives only differences, so each functional is made to match one measured line of each element, which no shift depends on: S 2p3/2 at 170.2 eV in H2S gas (as given by Jolly, 1980); O 1s at 539.9 eV in H2O gas (as given by Ozaki et al., 2016); Si 2p3/2 at 107.1 eV in SiH4 gas (our estimate from the 107.3 eV that Ozaki et al., 2016 give for Si 2p, which we take for the doublet's centre).", "known_errors": "Our lab check was on bare and ended faces of Si, Ge, diamond and SiC, small organic molecules on Si and Ge, and bare III–V faces. r²SCAN missed 31 measured shifts between two lines of one element in one sample by 0.12 eV on average, or 25% of their mean size (HSE06 by 0.12 eV and PBEsol by 0.14 eV), and by 0.6 at most, and had the right sign in 24 of the 25 of 0.2 eV or more. It missed 6 distances between lines of unlike elements by 0.17 eV on average, or 0.06% (HSE06 by 0.16 eV and PBEsol by 0.24 eV), and by 0.3 at most. In a change of those from one species or surface to another it missed by 0.23 eV, or 25% of the changes' mean size. That met our own marks. It had no case like this one, with such a species on this sort of substrate, so these values' errors may be larger. On the molecules by which we chose the PAW files, r²SCAN's shifts differed on average from those of all-electron PySCF, whose whole core relaxes, by 0.29 eV for S (6%; 6 molecules; 0.05 eV in the final-state part alone), 0.03 eV for O (2%; 8 molecules; 0.05 eV in the final-state part alone) and 0.18 eV for Si (7%; 6 molecules; 0.11 eV in the final-state part alone). In tests on a few insulators and semiconductors, a line moved by 0.03 eV on average and 0.16 at most with the holes twice as far apart, at the same coverage (21 holes, in PBEsol); by 0.03 eV on average and 0.10 at most with a thicker slab (9 holes, in PBEsol); by 0.01 eV on average and 0.08 at most with a finer k-mesh (15 holes, in PBEsol); by 0.03 eV on average and 0.13 at most with a cutoff of 600 eV and exact projectors (9 holes, in r²SCAN). No shift of a surface species from a free molecule was checked against measurements, and such a one also has the error of the face's vacuum level. The lines are for this coverage, and include the field of the species in the other cells. In three PBEsol tests outside metals, a quarter of the coverage moved a line by 0.14 to 0.37 eV, or 14 to 27% of the species' change to the vacuum level. A line also depends on its structure: bonds 0.02 Å shorter moved one molecule's Hf 4f by 0.22 eV.", "substrate": {"about": "Its own lines are of a hole on one atom near the clean slab's middle, which is only 4 Å under its outermost atoms, moved by their initial-state shifts to the mean of that element's atoms there.", "binding_energy_eV": {"Si 2p3/2": {"r²SCAN": 103.85, "HSE06": 103.91, "PBEsol": 103.99}}, "standard_deviation_of_those_atoms'_levels_in_r²SCAN_eV": {"Si": 0.17}, "electronic_permittivity_in_the_slab's_middle_in_r²SCAN": 11.4, "change_of_the_vacuum_level_from_the_clean_face's_in_r²SCAN_eV": 0.67}, "lines": [{"line": "S 2p3/2", "atom": "S1", "which_is": "S in O2S, bonded to 2 O, and to Si of the surface", "atoms_like_it_with_itself": 1, "bond_lengths_ang": {"O": [1.47, 1.66], "surface Si": [2.29]}, "height_over_the_clean_face's_outermost_heavy_atom_ang": 1.8, "doubt": "Its energy was slow to settle, probably as electrons drifted into a level that the hole pulls down. So every functional's value may include some or all of that transfer, and a measured line may be split, or lie higher. ", "binding_energy_eV": {"r²SCAN": 170.0, "HSE06": 170.08, "PBEsol": 169.85}, "shifts": [{"from": "free SO2's S bonded to 2 O", "eV": {"r²SCAN": -4.75, "HSE06": -4.89, "PBEsol": -4.69}, "initial-state_part_in_r²SCAN_eV": -1.39, "final-state_part_in_r²SCAN_eV": -3.36}], "in_r²SCAN": {"bader_charge_without_and_with_the_hole_e": [1.28, 1.04], "species'_gain_of_bader_electrons_with_the_hole": 0.49, "correction_for_the_hole's_images_already_included_eV": 2.56}}, {"line": "O 1s", "atom": "O2", "which_is": "O in O2S, bonded to S, and to Si of the surface", "atoms_like_it_with_itself": 1, "bond_lengths_ang": {"S": [1.66], "surface Si": [1.67]}, "height_over_the_clean_face's_outermost_heavy_atom_ang": 1.2, "binding_energy_eV": {"r²SCAN": 536.33, "HSE06": 536.22, "PBEsol": 536.36}, "shifts": [{"from": "free SO2's O bonded to S", "eV": {"r²SCAN": -3.54, "HSE06": -3.62, "PBEsol": -3.58}, "initial-state_part_in_r²SCAN_eV": -0.77, "final-state_part_in_r²SCAN_eV": -2.77}], "in_r²SCAN": {"bader_charge_without_and_with_the_hole_e": [-1.41, -0.84], "species'_gain_of_bader_electrons_with_the_hole": 0.36, "correction_for_the_hole's_images_already_included_eV": 2.52}}, {"line": "O 1s", "atom": "O3", "which_is": "O in O2S, bonded to S", "atoms_like_it_with_itself": 1, "bond_lengths_ang": {"S": [1.47]}, "height_over_the_clean_face's_outermost_heavy_atom_ang": 2.9, "binding_energy_eV": {"r²SCAN": 535.25, "HSE06": 535.12, "PBEsol": 535.35}, "shifts": [{"from": "free SO2's O bonded to S", "eV": {"r²SCAN": -4.61, "HSE06": -4.72, "PBEsol": -4.59}, "initial-state_part_in_r²SCAN_eV": -2.01, "final-state_part_in_r²SCAN_eV": -2.6}], "in_r²SCAN": {"bader_charge_without_and_with_the_hole_e": [-1.24, -0.72], "species'_gain_of_bader_electrons_with_the_hole": 0.43, "correction_for_the_hole's_images_already_included_eV": 2.71}}, {"line": "Si 2p3/2", "atom": "Si4", "which_is": "surface Si bonded to H and 2 Si, and to O of the species", "atoms_like_it_with_itself": 1, "bond_lengths_ang": {"H": [1.49], "Si": [2.33, 2.36], "species O": [1.67]}, "height_over_the_clean_face's_outermost_heavy_atom_ang": 0.1, "binding_energy_eV": {"r²SCAN": 105.05, "HSE06": 105.08, "PBEsol": 105.04}, "shifts": [{"from": "the substrate's own line", "eV": {"r²SCAN": 1.2, "HSE06": 1.17, "PBEsol": 1.05}, "initial-state_part_in_r²SCAN_eV": 0.61, "final-state_part_in_r²SCAN_eV": 0.59}], "in_r²SCAN": {"bader_charge_without_and_with_the_hole_e": [1.39, 0.44], "correction_for_the_hole's_images_already_included_eV": 2.36}}, {"line": "Si 2p3/2", "atom": "Si5", "which_is": "surface Si bonded to H and 2 Si, and to S of the species", "atoms_like_it_with_itself": 1, "bond_lengths_ang": {"H": [1.49], "Si": [2.34, 2.35], "species S": [2.29]}, "height_over_the_clean_face's_outermost_heavy_atom_ang": 0.1, "binding_energy_eV": {"r²SCAN": 104.27, "HSE06": 104.36, "PBEsol": 104.32}, "shifts": [{"from": "the substrate's own line", "eV": {"r²SCAN": 0.42, "HSE06": 0.45, "PBEsol": 0.33}, "initial-state_part_in_r²SCAN_eV": 0.13, "final-state_part_in_r²SCAN_eV": 0.29}], "in_r²SCAN": {"bader_charge_without_and_with_the_hole_e": [1.04, -0.27], "correction_for_the_hole's_images_already_included_eV": 2.44}}], "agreement_of_the_functionals": {"shifts_whose_sign_they_agree_on": 5, "shifts_whose_sign_they_disagree_on": 0, "their_mean_span": "0.14 eV, or 5% of the shifts' mean size"}, "clean_face's_top_atoms'_binding_energies_in_r²SCAN_eV": ["Si bonded to H and 3 Si, 0.0 Å deep: 104.12", "Si bonded to 4 Si, 1.2 Å deep: 103.87"], "structure": {"about": "In Å, with z along the outward normal. The atoms with lines are numbered, and the rest of the species and the slab's nearest atoms follow.", "cell_ang": [[10.872, 0.0, 0.0], [0.0, 10.872, 0.0], [0.0, 0.0, 22.0]], "atoms": ["S1 0.00 0.00 0.00", "O2 1.51 -0.30 -0.62", "O3 0.21 0.89 1.15", "Si4 2.13 -1.42 -1.69", "Si5 -0.76 1.31 -1.72", "H 2.98 -2.37 -0.91", "H -1.71 2.21 -1.01", "Si 3.44 -0.05 -3.06", "Si -2.01 -0.15 -3.05", "Si 0.77 2.57 -2.98", "Si 0.65 -2.73 -2.98", "H 4.68 1.36 -0.41"]}, "run_times": ["the ground state of a slab in VASP, in PBEsol and then r²SCAN, with its answer to a field (83 atoms): 436 s on 16 vCPUs (AMD EPYC).", "the ground state of a slab in VASP, in PBEsol and then r²SCAN and then HSE06 (83 atoms): 431 s on 16 vCPUs (Intel Xeon).", "a core hole of a slab in VASP, in PBEsol and then r²SCAN, 5 runs (83 atoms): 194 to 301 s each on 16 vCPUs (AMD EPYC, Intel Xeon).", "a core hole of a slab in VASP, in PBEsol and then r²SCAN and then HSE06, 5 runs (83 atoms): 249 to 297 s each on 16 vCPUs (AMD EPYC, Intel Xeon)."]}